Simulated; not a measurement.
{"formula": "RbCuZnF6", "space_group": "Imma", "property": "band gap", "method": {"name": "HSE06, without phonons or spin–orbit coupling", "program": "dft", "known_error": "In our tests on 44 magnetic insulators of 3d metals, HSE06 missed the measured gap, mostly an edge of absorption, by 0.7 eV on average, and was usually too wide."}, "notes": ["Whether the gap is direct is judged in the zone of the magnetic cell, which is twice as large as the crystal's primitive cell and folds its bands.", "Excitations within a partly filled d shell can absorb light far below this gap.", "The remaining notes are on the crystal's structure and ground state.", "r²SCAN can choose the wrong magnetic order, or give one to a crystal that really has none."], "structure": {"cell": {"a": 7.146, "b": 7.204, "c": 10.218}, "sites": [["Rb", "4e", 0, 0.25, 0.6194], ["Cu", "4a", 0, 0, 0], ["Zn", "4c", 0.25, 0.25, 0.25], ["F", "4e", 0, 0.25, 0.3299], ["F", "4e", 0, 0.25, 0.9443], ["F", "16j", 0.1891, 0.0414, 0.1242]], "relaxed_in": "r²SCAN", "starting_structure": "a calculated one from the Alexandria database"}, "values": {"band_gap_eV": 2.63, "gap_type": "direct", "least_direct_gap_eV": 2.63}, "ground_state": {"method": "r²SCAN", "program": "dft", "energy_above_hull_meV_per_atom": 0, "band_gap_eV": 0.85, "magnetic_order": "antiferromagnetic"}, "run_times": {"this_property": ["HSE06 single point with band energies (36 atoms, 18 k-points, bands at 6 k-points, spin-polarised): 61 s on 32 vCPUs (Intel Xeon)."]}}